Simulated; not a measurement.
{"formula": "Y6Au5Ga", "space_group": "Immm", "property": "Mössbauer parameters", "of": {"nucleus": "197Au"}, "method": {"name": "r²SCAN", "program": "dft", "known_error": "Those of linear gold(I) were 11 to 38% too small, and those of square-planar gold(III) up to 1.9 mm/s off, most of all where the measured one is near zero."}, "notes": ["Spin–orbit coupling is left out, which can move the gradients at and beside Au. In our tests it moved some heavy elements' by next to nothing, and Bi's in Bi₂Se₃ by over half.", "The line was fitted to shifts from −1.47 to +2.45 mm/s, so one outside that range may be further off."], "caution": "Some of these results are doubtful; see the notes after them.", "structure": {"cell": {"a": 5.062, "b": 7.207, "c": 15.183}, "sites": [["Y", "4g", 0, 0.2474, 0], ["Y", "8l", 0, 0.2509, 0.3326], ["Au", "2b", 0, 0.5, 0.5], ["Au", "4i", 0, 0, 0.1667], ["Au", "4j", 0.5, 0, 0.3391], ["Ga", "2c", 0.5, 0.5, 0]], "relaxed_in": "r²SCAN", "starting_structure": "a calculated one from the Alexandria database"}, "values": {"sites": {"Au1": {"isomer_shift_mm_per_s": null, "quadrupole_splitting_mm_per_s": -0.19}, "Au2": {"isomer_shift_mm_per_s": null, "quadrupole_splitting_mm_per_s": 0.21, "Vzz_1e21_V_per_m2": 1.91, "asymmetry": 0.36, "Vzz_axis": "along c"}, "Au3": {"isomer_shift_mm_per_s": null, "quadrupole_splitting_mm_per_s": -0.16, "Vzz_1e21_V_per_m2": -1.54, "asymmetry": 0.22, "Vzz_axis": "along a"}}}, "ground_state": {"method": "r²SCAN", "program": "dft", "energy_above_hull_meV_per_atom": 54, "magnetic_order": "none"}, "notes_on_the_results": {"notes": ["The parameters are for atoms at rest. Velocities are for the γ ray of 77.3 keV. The splitting has the sign of eQVzz, for the ground level's tabulated quadrupole moment Q of +547 mb (Stone, IAEA, INDC(NDS)-0833, 2021). A site's number counts its element's sites in the structure's order.", "At Au1 the isomer shift comes out as +5.82 mm/s.", "At Au1, a coarser mesh of k-points changes the quadrupole splitting by 0.11 mm/s.", "So its gradient, in 10²¹ V/m², isn't given as a value: Vzz = −1.71 along c and η = 0.59.", "At Au2 the isomer shift comes out as +6.07 mm/s.", "At Au2, a coarser mesh of k-points changes the quadrupole splitting by 0.04 mm/s.", "At Au3 the isomer shift comes out as +5.82 mm/s.", "At Au3, a coarser mesh of k-points changes the quadrupole splitting by 0.04 mm/s.", "By Löwdin's projections in the DFT code, Au1's d orbitals hold 9.59 electrons, and dxy + dx²−y² − (dxz + dyz)/2 − dz² is 0.00, with z along the axis of Vzz; Au2's d orbitals hold 9.59 electrons, and dxy + dx²−y² − (dxz + dyz)/2 − dz² is 0.00, with z along the axis of Vzz; Au3's d orbitals hold 9.59 electrons, and dxy + dx²−y² − (dxz + dyz)/2 − dz² is 0.00, with z along the axis of Vzz. These counts move charge from anions to cations, so they compare only between sites with like neighbours, and to about 0.03 electron. A positive imbalance makes Vzz more positive, but uneven p orbitals, which aren't counted, often outweigh it.", "The isomer shift is against a source in Pt, from the density at the nucleus by a straight line that is fitted to the measured shifts of 12 sites. It misses those by nearly a fifth of their range, so the shift isn't given as a value."]}, "run_times": {"this_property": ["r²SCAN single point with electric field gradients (12 atoms, 648 k-points): 98 s on 4 vCPUs (Intel Xeon).", "r²SCAN single point with electric field gradients on a coarser k-mesh as a check (12 atoms, 320 k-points): 60 s on 4 vCPUs (Intel Xeon).", "r²SCAN single point (12 atoms, 320 k-points): 10 s on 16 vCPUs (AMD EPYC).", "Together these used 13 vCPU-minutes."]}}